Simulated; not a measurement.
{"material": "amorphous Ti₃₃Pb₂₈Nb₂₀Si₁₉ oxide", "nominal_atomic_percent": {"Nb": 7.09, "O": 64.54, "Pb": 9.93, "Si": 6.74, "Ti": 11.7}, "how_its_cells_were_made": "The learned potential PET-MAD-S 1.6 cooled 6 melts of about 100 atoms (starting temperature 3500 to 4100 K) at 77 to 90 K/ps, with its pressure corrected to DFT's, to 45% of their starting temperature, and then to 300 K in a few ps. VASP, in r²SCAN+rVV10 without spin, then relaxed each glass's atoms and volume at 0 K. Springs kept the hot anions from pairing. So fast a quench leaves more disorder than a real glass has, and the composition may really crystallise or unmix.", "cell": "Number 5 of 6. One cell's values scatter about the glass's.", "atoms_in_the_cell": {"Nb": 8, "O": 66, "Pb": 10, "Si": 7, "Ti": 11}, "structure": {"method": "A learned potential's quench, last relaxed in r²SCAN+rVV10 by our DFT code.", "cubic_cell_side_angstrom": 11.434, "positions_angstrom": {"Nb": [[2.95, 6.1, 0.38], [4.29, 9.65, 0.24], [2.47, 1.99, 4.83], [10.86, 0.34, 5.04], [6.0, 4.04, 6.63], [6.14, 3.27, 1.06], [0.99, 5.11, 9.36], [5.11, 8.12, 3.56]], "O": [[9.51, 10.46, 4.57], [3.75, 10.03, 3.89], [6.79, 8.93, 3.69], [10.32, 1.39, 3.5], [0.06, 6.19, 8.07], [0.09, 8.72, 0.3], [2.44, 1.04, 3.28], [5.61, 10.95, 0.5], [4.58, 2.76, 7.39], [3.05, 3.61, 4.17], [4.74, 8.34, 5.5], [4.08, 5.28, 1.58], [1.65, 6.32, 1.78], [5.31, 8.74, 10.36], [6.84, 0.84, 8.05], [2.19, 4.51, 11.02], [4.77, 5.05, 5.43], [3.12, 10.8, 1.44], [8.78, 6.56, 3.57], [2.8, 10.21, 10.31], [3.39, 6.85, 3.71], [11.03, 8.5, 6.72], [8.45, 0.12, 2.17], [7.4, 4.77, 5.48], [8.59, 8.6, 10.67], [6.1, 2.04, 5.71], [6.92, 6.91, 9.54], [11.19, 3.82, 9.77], [1.46, 6.78, 10.28], [9.3, 1.57, 8.75], [2.32, 9.31, 6.51], [4.44, 2.35, 0.86], [7.19, 1.91, 0.4], [9.19, 7.47, 8.39], [9.8, 6.36, 6.1], [3.53, 0.72, 5.85], [5.22, 10.56, 6.72], [0.65, 9.13, 9.01], [0.73, 1.95, 5.51], [8.07, 4.16, 1.75], [1.74, 11.37, 8.18], [4.33, 6.28, 10.3], [0.86, 6.62, 4.36], [9.12, 9.03, 2.06], [0.84, 10.76, 4.54], [1.58, 8.69, 2.87], [2.93, 8.12, 0.26], [7.56, 3.31, 7.73], [4.21, 0.55, 8.91], [4.88, 7.71, 8.04], [5.51, 5.1, 8.0], [5.6, 3.68, 2.99], [2.27, 4.45, 8.28], [8.62, 1.41, 6.1], [7.02, 11.38, 4.43], [9.98, 4.1, 3.96], [9.78, 11.06, 0.04], [0.39, 11.17, 1.88], [2.06, 1.42, 10.26], [10.11, 2.36, 1.15], [5.84, 6.4, 3.33], [4.88, 8.62, 1.77], [9.16, 6.03, 10.71], [6.23, 4.45, 11.17], [10.94, 11.26, 6.89], [7.8, 2.34, 3.7]], "Pb": [[7.46, 0.06, 10.57], [0.15, 1.85, 8.28], [4.3, 3.76, 9.51], [3.35, 6.6, 6.55], [8.9, 3.74, 10.55], [6.53, 8.75, 6.87], [2.12, 2.42, 0.81], [4.92, 0.57, 2.5], [7.65, 6.49, 1.66], [10.62, 8.07, 4.27]], "Si": [[7.39, 1.43, 4.95], [10.41, 7.15, 7.38], [8.49, 7.19, 9.84], [8.13, 1.8, 7.67], [1.85, 7.09, 3.2], [5.34, 7.31, 9.54], [2.72, 0.19, 9.45]], "Ti": [[9.81, 9.28, 0.42], [1.84, 10.5, 2.76], [8.16, 10.26, 3.37], [0.77, 9.89, 7.38], [8.95, 5.34, 4.83], [4.5, 4.91, 3.54], [10.19, 0.62, 1.63], [3.73, 10.13, 5.69], [5.09, 0.97, 7.32], [1.43, 8.61, 10.57], [9.19, 3.04, 2.77]]}}, "density": {"method": "The volume that VASP's r²SCAN+rVV10 gave after the learned potential's quench.", "known_error": "It was 4% from the measured density (root mean square) in 45 oxide glasses and dense films.", "g_per_cm3": 5.1}, "thermal_conductivity": {"method": "Calculated by the harmonic theory of Allen and Feldman, in r²SCAN+rVV10 without spin, by our plane-wave PAW DFT code. That relaxed the cell's atoms again at its volume, to 0.003 eV/Å, and found its force constants by perturbation theory, at 500 eV and Γ. They were interpolated to 4×4×4 wavevectors, with the long-ranged forces of the Born charges. A mode's diffusivity sums its couplings to the others by the heat flux, and we gave that sum's delta function a Gaussian's standard deviation of 1.1 meV, which is four spacings of the lower half of the modes. The modes have Bose–Einstein statistics, and the structure is frozen at every temperature. Anharmonicity, the long free paths of sound waves, any electrons' heat and a film's interfaces are left out.", "known_error": "It usually reads low, and it failed its check on films. For about 55 bulk oxide glasses at room temperature, it gave a median 0.8 of the measured value, and 0.65 to 1.1 for eight in ten. About a quarter of those were measured as diffusivities, which we multiplied by our own heat capacities. For 19 oxide and nitride films the median was 0.8 too, but that range was 0.5 to 1.6, and it predicted the changes between one laboratory's films no better than assuming none. In–Zn and In–Ga–Zn oxides read 0.45 to 0.75, and no oxide of Hf or Zr could be checked. Other temperatures are nearly unchecked, and the cold values can be much lower still, as Si₃N₄'s was at 100 K.", "at_300_k_w_per_m_k": 0.626, "along_x_y_and_z_at_300_k_w_per_m_k": [0.677, 0.599, 0.603], "by_temperature_w_per_m_k": {"100 K": 0.321, "150 K": 0.437, "200 K": 0.52, "250 K": 0.581, "300 K": 0.626, "400 K": 0.686, "500 K": 0.721, "600 K": 0.743}}, "dielectric_response": {"method": "Perturbation theory in r²SCAN+rVV10 by our DFT code, on a shifted 2×2×2 mesh, with the ions' part from the harmonic modes at Γ. One soft mode can dominate that part in a cell.", "known_error": "These weren't themselves checked against measurements. In 356 oxide cells both constants were a median 2% above those of a method in VASP, whose static constant erred by about 25% against measured oxides. That one was 1.6 to 1.8 times too high for five of nine films with much La or Zr, and only 0.4 to 0.6 of the four highest measured constants, those of Nb₂O₅, SrTa₂O₆, LaLuO₃ and a bismuth borate.", "electronic_dielectric_constant": 4.27, "static_dielectric_constant": 20.7, "mean_born_charges_e": {"Nb": 5.74, "O": -2.4, "Pb": 3.17, "Si": 3.8, "Ti": 4.9}}, "run_times": ["r²SCAN+rVV10 relaxation, perturbation theory with a field and Allen–Feldman sums in our DFT code (102 atoms): 639 s on 16 vCPUs (AMD EPYC)."]}